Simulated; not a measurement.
{"formula": "Ce2PuN4", "space_group": "Pbam", "property": "magnetic ground state among collinear orders", "method": {"name": "r²SCAN", "program": "dft", "known_error": "On compounds of Ce, Yb and the actinides in our tests, it told rightly whether a magnet has a net moment or is an antiferromagnet in 29 of 41, and gave moments to 30 of 43 that have no magnetic order."}, "notes": ["The moments are spins alone, and a site's is that within a sphere whose radius is about 0.4 of its atom's shortest bond.", "A label such as N1 counts that element's sites, in the structure's order.", "The values with spin–orbit coupling rest on a further run, with no atom moved and the spins started along c. All the others leave it out. A small change in an actinide's spin doesn't show that the coupling matters little.", "r²SCAN leaves the 4f electron of trivalent Ce at the Fermi level, which can make an insulator a metal. A partly filled 4f shell has several states in r²SCAN, and a calculation can end in one that is up to 0.1 eV per atom above the lowest.", "A partly filled 5f shell has several states in r²SCAN, and a calculation can end in one that is up to 0.1 eV per atom above the lowest, with another gap and another ranking of the magnetic orders.", "The moments on plutonium are the spins alone, without the orbital moment, which opposes the spin and is usually as large or larger. The real moments on plutonium, and their order, may be quite different, or they may vanish.", "r²SCAN puts the filled 5f levels of plutonium too high and the empty ones too low, so the real gap may be much wider than r²SCAN's.", "The ground state's two gaps alone don't show whether spin–orbit coupling has inverted the bands."], "caution": "Some of these results are doubtful; see the notes after them.", "values": {"magnetic_order": "ferromagnetic", "kind_of_order_is_decided_in_this_method": true, "net_moment_μB_per_formula_unit": 4.0, "magnetisation_T": 0.44, "site_moments_μB": {"Ce": 0.17, "Pu": 3.46, "N1": -0.09, "N2": -0.1}, "with_spin_orbit": {"sizes_of_spin_moments_μB": {"Ce": 0.18, "Pu": 3.23}, "net_spin_moment_μB_per_formula_unit": 3.8}, "without_it_on_the_same_k_points": {"sizes_of_spin_moments_μB": {"Ce": 0.17, "Pu": 3.46}, "net_spin_moment_μB_per_formula_unit": 4.0}, "list_of_orders": [{"order": "parallel spins", "energy_meV_per_magnetic_atom": 0}, {"order": "spins opposed in half of the Pu–Pu pairs at 3.55 Å and none at 5.88 Å", "energy_meV_per_magnetic_atom": 5.3}, {"order": "spins opposed in all of the Pu–Pu pairs at 3.55 Å and 2/3 at 5.88 Å", "energy_meV_per_magnetic_atom": 5.9}, {"order": "spins opposed in all of the Pu–Pu pairs at 3.55 Å and none at 5.88 Å", "energy_meV_per_magnetic_atom": 8.0}]}, "structure": {"cell": {"a": 5.873, "b": 10.19, "c": 3.548}, "sites": [["Ce", "4g", 0.0507, 0.328, 0], ["Pu", "2b", 0, 0, 0.5], ["N", "4g", 0.2542, 0.0341, 0], ["N", "4h", 0.1706, 0.8007, 0.5]], "relaxed_in": "r²SCAN", "starting_structure": "a calculated one from the Alexandria database"}, "ground_state": {"method": "r²SCAN", "program": "dft", "energy_above_hull_meV_per_atom": 0}, "notes_on_the_results": {"notes": ["By their coarse meshes of k-points, the list's energies can be several meV off.", "This is the lowest state found from nine collinear starts. The list's distances and energies, per Pu, are from rougher runs with fewer k-points, on the structure relaxed from parallel spins. With the two compared states relaxed and with the full k-points, the best other state of short period (spins opposed in all of the pairs at 3.55 Å and none at 5.88 Å) lies 7.3 meV per Pu higher. An order that turns over less often, as with two layers up and two down, or unevenly, as with one spin in four, lies closer to parallel spins, at +4.9 meV per Pu with the full k-points, but isn't counted as the best other state. At least one more order whose period is longer than the shortest in its direction lies closer too, and isn't counted either. The gap depends on the magnetic order: on the k-points of the final runs in r²SCAN, an order with opposed spins at +7.3 meV per Pu has a gap about 0.3 eV wider than the given order's. The list leaves out further states, from +9.1 up."]}}